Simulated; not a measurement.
{"formula": "TlSnVF6", "space_group": "P1", "property": "electric field gradients and quadrupole couplings", "method": {"name": "r²SCAN+U (U = 1 eV on V)", "program": "dft", "known_error": "In our tests on 74 crystals, none a known magnet or with a U, 83 quadrupole couplings lay typically 10% from the measured ones, but small ones can be far off, and in four salts with nearly degenerate d orbitals Fe's Mössbauer splittings were mostly 1.6 to 3 times too large."}, "notes": ["The gradients are for atoms at rest. Vzz is the tensor's principal value of largest size. A coupling is the size of eQVzz/h, for the isotope's tabulated quadrupole moment Q (Stone, IAEA, INDC(NDS)-0833, 2021). A site's number counts its element's sites in the structure's order.", "Spin–orbit coupling is left out, which can move the gradients at and beside Tl and Sn. In our tests it moved some heavy elements' by next to nothing, and Bi's in Bi₂Se₃ by over half.", "We haven't compared a gradient at Tl with measurement, so the known error doesn't cover it.", "The gradients are those of the magnetic state, whose order, uneven filling of the orbitals or slight distortion can give a site a gradient or an asymmetry that the structure's symmetry forbids. Where it makes a site's atoms differ, the largest is given. An NQR line leaves out the hyperfine field of that order, which would split it.", "The remaining notes are on the crystal's structure and ground state.", "In our tests on five chlorides and bromides, the gap in r²SCAN with a U was up to 1.5 eV too narrow. We have tested no fluoride, whose gap may be several eV too narrow.", "r²SCAN+U can choose the wrong magnetic order, or give one to a crystal that really has none."], "caution": "Some of these results are doubtful; see the notes after them.", "structure": {"cell": {"a": 5.052, "b": 5.766, "c": 5.699, "alpha": 116.87, "beta": 89.54, "gamma": 90.41}, "sites": [["Tl", "1a", 0, 0, 0], ["Sn", "1a", 0.4955, 0.3336, 0.6454], ["V", "1a", 0.596, 0.669, 0.3522], ["F", "1a", 0.334, 0.8214, 0.2425], ["F", "1a", 0.4307, 0.7838, 0.6924], ["F", "1a", 0.4137, 0.3285, 0.2529], ["F", "1a", 0.7825, 0.0162, 0.4874], ["F", "1a", 0.7806, 0.5294, 0.0216], ["F", "1a", 0.8263, 0.5013, 0.5147]], "relaxed_in": "r²SCAN+U (U = 1 eV on V)", "starting_structure": "a calculated one from the Alexandria database"}, "values": {"sites": {"Tl": {"Vzz_1e21_V_per_m2": -3.84, "asymmetry": 0.27}, "Sn": {"Vzz_1e21_V_per_m2": -15.6, "asymmetry": 0.38}, "V": {"Vzz_1e21_V_per_m2": -8.41, "asymmetry": 0.24, "Vzz_axis": "towards a neighbouring F", "isotope": "51V", "quadrupole_coupling_size_MHz": 10.6, "highest_NQR_line_MHz": 2.25}, "F1": {"Vzz_1e21_V_per_m2": 6.66, "asymmetry": 0.65}, "F2": {"Vzz_1e21_V_per_m2": 4.99, "asymmetry": 0.91}, "F3": {"Vzz_1e21_V_per_m2": -6.15, "asymmetry": 0.4}, "F4": {"Vzz_1e21_V_per_m2": 6.05, "asymmetry": 0.64}, "F5": {"Vzz_1e21_V_per_m2": 5.35, "asymmetry": 0.82}, "F6": {"Vzz_1e21_V_per_m2": -6.08, "asymmetry": 0.74}}}, "ground_state": {"method": "r²SCAN+U", "program": "dft", "energy_above_hull_meV_per_atom": 42, "magnetic_order": "ferromagnetic", "kind_of_order_is_decided_in_this_method": false}, "notes_on_the_results": {"notes": ["By Löwdin's projections, V's d orbitals hold 3.11 electrons, and dxy + dx²−y² − (dxz + dyz)/2 − dz² is −0.70, with z along the axis of Vzz. These counts move charge from anions to cations, so they compare only between sites with like neighbours, and to about 0.03 electron. A positive imbalance makes Vzz more positive, but uneven p orbitals, which aren't counted, often outweigh it.", "Where the asymmetry is near 1, Vzz's sign and axis say little.", "The remaining notes are on the crystal's structure and ground state.", "The crystal's relaxation moved far from the starting structure.", "The magnetic order is undecided, since the lowest states are too close to rank with confidence.", "The gap depends on the order: in r²SCAN+U and on the same k-points, another state, with opposed spins and no net moment, has a gap that is 0.06 eV wider.", "The electrons with a U may settle in several states, and this is the lowest that a search found in this cell."]}, "run_times": {"this_property": ["r²SCAN+U single point with electric field gradients (9 atoms, 288 k-points, spin-polarised): 51 s on 16 vCPUs (Intel Xeon).", "r²SCAN+U single point (9 atoms, 288 k-points, spin-polarised): 87 s on 16 vCPUs (Intel Xeon).", "Together these used 37 vCPU-minutes."]}}